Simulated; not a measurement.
{"series": "Re through sheets with two chalcogen vacancies, one in each face and as close as they can be", "what_changes": "the sheet", "about": "These values are gathered from the members' own records, and the series may have further members that aren't given here. A pair of members is compared in the methods that have both. The methods disagree on it if two put it in opposite orders, each by more than any stated margin, and it's otherwise too close to tell if one is within that margin. Signs are counted likewise. A percentage is null where the mean size is within the margin. Agreement between methods doesn't show that they're right.", "quantities": [{"quantity": "the barrier for one neutral atom to pass through, from where it lands on the upper face (0 where it falls into the opening; a low one can hide a deep trap, as it leaves out the energy to get away), in eV", "methods_and_checks": ["Plane-wave PAW DFT in our DFT code, on a neutral, free-standing sheet. r²SCAN+rVV10 (in TaS₂ and NbS₂, rev-vdW-DF2) relaxed the minima and paths, which the learned potential PET-MAD-S 1.6 proposed, and the other functionals are single points at its structures. The barriers are unchecked, as we found no measured one for a metal's passage through a known opening. Against related measurements, mostly on supported sheets or bulk crystals, r²SCAN+rVV10 missed two of our marks. Taking a top under the free atom's energy plus 0.3 eV as passable, it gave 4 of 5 reported outcomes (3 of them inferred with DFT's help), but not the only one that was blocked, Au at bilayer silica. For K on graphene it gave a binding 46% (0.46 eV) stronger, and a height just over 7% lower, than those on graphite, against marks of 25% and 7%. It met our marks on 6 bond lengths in graphene's holes (1.2% off on average; 4 are EXAFS fits of N-doped carbon powders) and on adatoms' sites and magnetism (5 of 6 right, but not Co's site). The search can miss a lower path or minimum. A second one, with other random starts and twice the effort, moved 5 of 58 random cases' barriers by over 0.1 eV: one down by 0.4 eV (53%), and four up by 8 to 14%. Another learned potential led DFT to a barrier over 0.1 eV lower in 2 of 27 (by 4 to 5%), and to such a deeper minimum in 1 of 28 (by 7% of its binding). Cells about twice as large moved 10 barriers by 0.05 eV on average (1.5% of their mean, but 45% of the smallest), and their binding energies by up to 7%, though the cases that depend most on the k-mesh weren't among them. In 4 cases VASP, on the same structures, differed by up to 0.02 eV in the barrier (at most 8%) and up to 0.13 eV in the binding energy (29% of that one)."], "members": [{"member": "monolayer 1H-MoSe₂", "note": "From above the atom can stop at a height of 1.4 Å, but a way that never rises more than 0.1 eV above that leads on to a minimum that is 0.11 eV lower, in r²SCAN+rVV10 on the coarser k-mesh. So that minimum is taken as the landing.", "r²SCAN+rVV10": 1.35, "HSE06+rVV10": 1.29, "rev-vdW-DF2": 1.25, "RPBE": 1.39}, {"member": "monolayer 1H-MoS₂", "note": "In r²SCAN+rVV10 the opening holds the atom 2.8 eV more tightly than the perfect sheet does, so getting away costs more than passing.", "HSE06+rVV10": 2.21, "rev-vdW-DF2": 2.22, "RPBE": 2.43}, {"member": "monolayer 1H-MoTe₂", "note": "In r²SCAN+rVV10 the opening holds the atom 4.3 eV more tightly than the perfect sheet does, so getting away costs more than passing. The highest band stopped early, with forces of up to 0.08 eV/Å, though its top had settled. The finer k-mesh moved r²SCAN+rVV10's barrier from 0.38 to 0.46 eV, so it probably depends on the cell's size too.", "r²SCAN+rVV10": 0.46, "HSE06+rVV10": 0.53, "rev-vdW-DF2": 0.4, "RPBE": 0.42}, {"member": "monolayer 1H-NbS₂", "rev-vdW-DF2": 2.04, "r²SCAN+rVV10": 2.31, "RPBE": 2.1}, {"member": "monolayer 1H-TaS₂", "rev-vdW-DF2": 2.36, "r²SCAN+rVV10": 2.46, "RPBE": 2.59}, {"member": "monolayer 1H-WSe₂", "note": "From above the atom can stop at a height of 1.4 Å, but a way that never rises more than 0.1 eV above that leads on to a minimum that is 0.19 eV lower, in r²SCAN+rVV10 on the coarser k-mesh. So that minimum is taken as the landing.", "r²SCAN+rVV10": 1.33, "HSE06+rVV10": 1.3, "rev-vdW-DF2": 1.28, "RPBE": 1.41}, {"member": "monolayer 1H-WS₂", "note": "In r²SCAN+rVV10 the cell's moment is 3 μB at the upper landing and 1 at the top, so the barrier assumes that the spin changes freely on the way. In r²SCAN+rVV10 the opening holds the atom 3.2 eV more tightly than the perfect sheet does, so getting away costs more than passing.", "r²SCAN+rVV10": 2.93, "HSE06+rVV10": 3.02, "rev-vdW-DF2": 2.65, "RPBE": 3.12}, {"member": "monolayer 1T-HfSe₂", "note": "In r²SCAN+rVV10 the opening holds the atom 2.3 eV more tightly than the perfect sheet does, so getting away costs more than passing. The finer k-mesh moved r²SCAN+rVV10's binding energy from 5.56 to 5.92 eV, so it probably depends on the cell's size too. ", "r²SCAN+rVV10": 1.22, "HSE06+rVV10": 1.33, "rev-vdW-DF2": 0.94, "RPBE": 1.03}, {"member": "monolayer 1T-HfS₂", "note": "In r²SCAN+rVV10 the opening holds the atom 1.8 eV more tightly than the perfect sheet does, so getting away costs more than passing.", "r²SCAN+rVV10": 1.38, "HSE06+rVV10": 1.54, "rev-vdW-DF2": 1.0, "RPBE": 1.23}, {"member": "monolayer 1T-PtSe₂", "note": "A trap lies on the path, out of which the atom has to climb about 2.4 eV in r²SCAN+rVV10, more than the barrier from above. The finer k-mesh moved r²SCAN+rVV10's barrier from 1.17 to 0.94 eV, so it probably depends on the cell's size too.", "r²SCAN+rVV10": 0.94, "HSE06+rVV10": 0.98, "rev-vdW-DF2": 0.67, "RPBE": 0.59}, {"member": "monolayer 1T-PtS₂", "note": "A trap lies on the path, out of which the atom has to climb about 2.7 eV in r²SCAN+rVV10, more than the barrier from above. The finer k-mesh moved r²SCAN+rVV10's barrier from 0.91 to 0.79 eV, so it probably depends on the cell's size too. ", "r²SCAN+rVV10": 0.79, "HSE06+rVV10": 0.8, "rev-vdW-DF2": 0.54, "RPBE": 0.52}, {"member": "monolayer 1T-SnS₂", "note": "The top is a crossing of two electronic states, and not a smooth saddle. Other functionals would put that crossing elsewhere, so their single points there are probably too low.", "r²SCAN+rVV10": 2.01, "HSE06+rVV10": 2.21, "rev-vdW-DF2": 1.66, "RPBE": 1.55}]}, {"quantity": "the atom's binding energy in the deepest minimum that was found at the opening with the sheet's atoms in their places, from the free atom (positive where it binds), in eV", "methods_and_checks": ["Plane-wave PAW DFT in our DFT code, on a neutral, free-standing sheet. r²SCAN+rVV10 (in TaS₂ and NbS₂, rev-vdW-DF2) relaxed the minima and paths, which the learned potential PET-MAD-S 1.6 proposed, and the other functionals are single points at its structures. The barriers are unchecked, as we found no measured one for a metal's passage through a known opening. Against related measurements, mostly on supported sheets or bulk crystals, r²SCAN+rVV10 missed two of our marks. Taking a top under the free atom's energy plus 0.3 eV as passable, it gave 4 of 5 reported outcomes (3 of them inferred with DFT's help), but not the only one that was blocked, Au at bilayer silica. For K on graphene it gave a binding 46% (0.46 eV) stronger, and a height just over 7% lower, than those on graphite, against marks of 25% and 7%. It met our marks on 6 bond lengths in graphene's holes (1.2% off on average; 4 are EXAFS fits of N-doped carbon powders) and on adatoms' sites and magnetism (5 of 6 right, but not Co's site). The search can miss a lower path or minimum. A second one, with other random starts and twice the effort, moved 5 of 58 random cases' barriers by over 0.1 eV: one down by 0.4 eV (53%), and four up by 8 to 14%. Another learned potential led DFT to a barrier over 0.1 eV lower in 2 of 27 (by 4 to 5%), and to such a deeper minimum in 1 of 28 (by 7% of its binding). Cells about twice as large moved 10 barriers by 0.05 eV on average (1.5% of their mean, but 45% of the smallest), and their binding energies by up to 7%, though the cases that depend most on the k-mesh weren't among them. In 4 cases VASP, on the same structures, differed by up to 0.02 eV in the barrier (at most 8%) and up to 0.13 eV in the binding energy (29% of that one)."], "members": [{"member": "monolayer 1H-MoSe₂", "r²SCAN+rVV10": 5.03, "HSE06+rVV10": 4.96, "rev-vdW-DF2": 5.17, "RPBE": 4.0}, {"member": "monolayer 1H-MoS₂", "r²SCAN+rVV10": 4.48, "HSE06+rVV10": 4.43, "rev-vdW-DF2": 4.66, "RPBE": 3.47}, {"member": "monolayer 1H-MoTe₂", "note": "The highest band stopped early, with forces of up to 0.08 eV/Å, though its top had settled. The finer k-mesh moved r²SCAN+rVV10's barrier from 0.38 to 0.46 eV, so it probably depends on the cell's size too.", "r²SCAN+rVV10": 5.74, "HSE06+rVV10": 5.69, "rev-vdW-DF2": 5.87, "RPBE": 4.75}, {"member": "monolayer 1H-NbS₂", "rev-vdW-DF2": 6.77, "r²SCAN+rVV10": 6.55, "RPBE": 5.7}, {"member": "monolayer 1H-TaS₂", "rev-vdW-DF2": 6.95, "r²SCAN+rVV10": 6.77, "RPBE": 5.7}, {"member": "monolayer 1H-WSe₂", "r²SCAN+rVV10": 4.57, "HSE06+rVV10": 4.38, "rev-vdW-DF2": 4.68, "RPBE": 3.5}, {"member": "monolayer 1H-WS₂", "r²SCAN+rVV10": 4.33, "HSE06+rVV10": 4.27, "rev-vdW-DF2": 4.23, "RPBE": 3.26}, {"member": "monolayer 1T-HfSe₂", "note": "The finer k-mesh moved r²SCAN+rVV10's binding energy from 5.56 to 5.92 eV, so it probably depends on the cell's size too. ", "r²SCAN+rVV10": 5.92, "HSE06+rVV10": 5.62, "rev-vdW-DF2": 5.81, "RPBE": 4.82}, {"member": "monolayer 1T-HfS₂", "r²SCAN+rVV10": 5.66, "HSE06+rVV10": 5.44, "rev-vdW-DF2": 5.62, "RPBE": 4.67}, {"member": "monolayer 1T-PtSe₂", "note": "In r²SCAN+rVV10 a minimum with an atom of the sheet out of its place lies 1.21 eV deeper. The finer k-mesh moved r²SCAN+rVV10's barrier from 1.17 to 0.94 eV, so it probably depends on the cell's size too.", "r²SCAN+rVV10": 5.62, "HSE06+rVV10": 5.38, "rev-vdW-DF2": 5.16, "RPBE": 4.15}, {"member": "monolayer 1T-PtS₂", "note": "In r²SCAN+rVV10 a minimum with an atom of the sheet out of its place lies 1.21 eV deeper. The finer k-mesh moved r²SCAN+rVV10's barrier from 0.91 to 0.79 eV, so it probably depends on the cell's size too. ", "r²SCAN+rVV10": 5.86, "HSE06+rVV10": 5.57, "rev-vdW-DF2": 5.71, "RPBE": 4.66}, {"member": "monolayer 1T-SnS₂", "note": "The top is a crossing of two electronic states, and not a smooth saddle. Other functionals would put that crossing elsewhere, so their single points there are probably too low.", "r²SCAN+rVV10": 6.39, "HSE06+rVV10": 6.11, "rev-vdW-DF2": 6.47, "RPBE": 5.42}]}]}